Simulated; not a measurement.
{"material": "amorphous HfAl₂O₅", "defect": "interstitial O", "method": "These results are calculated by density functional theory, in the hybrid HSE06 unless a key names another functional. The film is modelled by 6 periodic cells, with no surface, which were chosen from 8 for a low energy and a wide gap. First the learned potential PET-MAD-S 1.6 quenched them from the melt at about 70 K/ps, with springs to keep hot anions from pairing. r²SCAN then aged each by keeping whichever of over 100 local disturbances lowered it, and r²SCAN+rVV10 relaxed it to zero stress. Plain r²SCAN then relaxed its atoms once more. Each site is a random hollow of a cell. The film only relaxes about the defect, and isn't melted or annealed with it. The search can move the defect by a bond or more, and to another place at each charge. Our plane-wave PAW DFT code relaxed each charge at fixed volume and spin, first in r²SCAN (500 eV) from distorted starts and from the neighbouring charges' structures, and then in HSE06 (450 eV) from the best of those, at the k-point (¼, ¼, ¼), with Γ too for the band edges. Spin–orbit coupling and zero-point motion are left out. Charged cells have Kumagai and Oba's correction, and vertical levels that of Gake et al., both in our own code, with the film's dielectric constants from perturbation theory in r²SCAN, at Γ in one to three of its cells.", "known_error": "In our tests, mostly on vacancies, H and main-group guests in oxides and nitrides, a site's thermodynamic level in HSE06 moved by 0.05 eV in VASP at the same structures (root mean square), by 0.2 in a cell four times as large, and by 0.2 with 60% more starts, which moved a mean of six sites by 0.1. Most hardly moved, and a few by 1 eV or more. Those starts moved HSE06's vertical levels by 0.4 eV, and formation energies in both HSE06 and r²SCAN by 0.2, apart from two sites in Si₃N₄. Where we compared them, HSE06's gaps of such cells lay from about 1.5 eV under measured ones (SiO₂ and AlN) to about 1 over (Nb₂O₅), so whether a level near an edge is in a real film's gap isn't settled.", "check_against_measurements": "In HSE06, eleven vertical levels in amorphous oxides were 0.9 eV from measured absorption, photoemission and detrapping energies (root mean square), which misses our bar of 0.6, though an absorption also has the attraction that these leave out. The error in a change was 1.2 eV, against 2.1 for predicting none. HSE06's thermodynamic levels in two silicate glasses failed against redox potentials in melts: under 80% of pairs were in order, and changes were worse than predicting none. A melt compensates each charge and these cells don't, and the errors follow the defect's charge, by about 1 eV for each unit.", "definitions": "A level is the Fermi level at which two relaxed charges are equal in energy, whatever barrier lies between them. A vertical level keeps the atoms of its first charge, and has no attraction between electron and hole. Each method's edges are its own highest filled and lowest empty levels of the same cell with nothing added. They can be tail states, and they and the film's own traps can lie on the miscoordinated atoms that a fast quench leaves. U is the level at which a charge gains an electron less that at which it loses one. It is given only at sites where every carrier is on or beside the defect, so its mean needn't be the difference of the mean levels. A carrier counts as spread if under about half of it lies in a sphere of 15 atoms' volume. So small a cell can't hold a shallow, hydrogen-like state. A state with no unpaired electron is spin-restricted. Each method has its own state of each charge, which is the lowest that it found, except that one with a spread carrier has to be 0.7 eV lower to count, and one with a carrier trapped elsewhere 0.5 eV. Charges that weren't tried can be lower, as the film itself can trap further carriers. A bond is any contact within 0.45 Å of the covalent radii's sum that no third atom bridges at over 80°. Formation energies have the Fermi level at the method's own valence edge, and exchange atoms with O₂ molecules. They leave out what the glass itself gained, where undoing the defect shows a gain. An atom's spin or share is that in its Voronoi cell.", "charges_tried": ["+1", "0", "−1", "−2"], "site": "1 of 6", "place_angstrom": [7.8, 8.6, 4.41], "the_host_cells_atoms_by_number_of_bonds_in_r2scan": {"Al": {"4": 7, "5": 19, "6": 2}, "Hf": {"5": 1, "6": 4, "7": 8, "8": 1}, "O": {"2": 2, "3": 48, "4": 20}}, "structure_before_relaxing_made_from_the_r2scan_host": {"lattice_angstrom": [[10.701, 0.429, -0.087], [0.432, 10.55, 0.058], [-0.091, 0.06, 11.03]], "positions_angstrom": {"Al1": [8.18, 1.33, 3.96], "Al2": [1.84, 8.14, 5.42], "Al3": [6.03, 7.65, 1.26], "Al4": [7.5, 6.1, 3.25], "Al5": [4.05, 1.26, 1.24], "Al6": [1.04, 1.0, 4.58], "Al7": [5.02, 3.07, 10.17], "Al8": [5.67, 1.06, 7.17], "Al9": [3.54, 5.79, 11.49], "Al10": [9.41, 4.62, 0.32], "Al11": [4.93, 4.91, 3.36], "Al12": [7.87, 7.43, 9.69], "Al13": [9.04, 1.75, 6.68], "Al14": [6.92, 3.25, 7.72], "Al15": [5.75, 8.58, 8.24], "Al16": [3.57, 0.97, 8.9], "Al17": [7.53, 7.32, 6.59], "Al18": [1.52, 2.68, 6.97], "Al19": [4.56, 9.72, 5.93], "Al20": [3.55, 9.8, 3.42], "Al21": [8.38, 9.15, 2.15], "Al22": [6.75, 5.09, 10.49], "Al23": [5.56, 7.41, 4.66], "Al24": [1.27, 4.99, 5.55], "Al25": [7.17, 3.0, 2.05], "Al26": [10.53, 2.21, 2.16], "Al27": [9.54, 9.46, 4.95], "Al28": [5.02, 1.67, 4.08], "Hf29": [1.59, 10.29, 7.63], "Hf30": [3.28, 8.94, -0.15], "Hf31": [6.68, 10.73, 10.71], "Hf32": [8.6, 4.65, 5.59], "Hf33": [10.26, 10.85, 10.45], "Hf34": [10.01, 4.77, 8.39], "Hf35": [0.98, 8.99, 2.26], "Hf36": [10.34, 6.63, 2.71], "Hf37": [1.98, 3.88, 2.41], "Hf38": [4.54, 4.37, 6.23], "Hf39": [2.85, 7.07, 8.22], "Hf40": [10.35, 7.93, 7.48], "Hf41": [1.39, 2.87, 10.62], "Hf42": [0.49, 6.99, 10.68], "O43": [7.77, 4.12, 0.75], "O44": [2.21, -0.12, 9.38], "O45": [5.91, 6.91, 2.87], "O46": [2.28, 8.47, 3.8], "O47": [3.92, 5.57, 7.66], "O48": [8.78, 2.19, 2.43], "O49": [4.36, 7.45, 0.81], "O50": [1.09, 3.23, 8.57], "O51": [11.25, 6.41, 8.71], "O52": [6.91, 9.18, 9.52], "O53": [6.84, 9.27, 1.28], "O54": [7.34, 1.5, 7.35], "O55": [7.25, 6.62, 4.98], "O56": [9.96, 6.26, 0.68], "O57": [0.4, 1.39, 6.24], "O58": [4.9, 4.82, 10.82], "O59": [1.22, 8.4, 8.51], "O60": [2.63, 2.28, 1.32], "O61": [0.47, 9.01, 6.15], "O62": [5.11, 2.75, 7.21], "O63": [5.61, 2.14, 0.77], "O64": [2.95, 10.68, 4.95], "O65": [8.56, 2.8, 5.08], "O66": [6.7, 4.52, 6.45], "O67": [4.15, 0.7, 2.89], "O68": [4.6, 5.9, 4.83], "O69": [1.1, 2.42, 3.57], "O70": [1.18, 7.02, 1.69], "O71": [2.02, 4.62, 0.33], "O72": [8.42, 10.05, 3.61], "O73": [3.07, 8.68, 6.64], "O74": [6.48, 3.74, 9.33], "O75": [4.26, 8.16, 9.1], "O76": [5.04, 10.22, 7.71], "O77": [9.79, 9.53, 1.17], "O78": [8.03, 0.95, 10.65], "O79": [5.19, 0.65, 5.5], "O80": [3.66, 5.06, 2.17], "O81": [6.91, 6.78, 0.01], "O82": [4.58, 10.53, 11.15], "O83": [8.78, 3.42, 7.53], "O84": [1.17, 5.21, 3.82], "O85": [10.11, 3.74, 10.13], "O86": [3.32, 2.5, 9.88], "O87": [9.06, 6.25, 7.04], "O88": [5.36, 1.34, 9.22], "O89": [10.69, 4.52, 6.23], "O90": [0.11, 0.19, 3.27], "O91": [10.96, 1.52, 0.46], "O92": [6.58, 1.87, 3.36], "O93": [1.4, 6.61, 6.29], "O94": [8.47, 5.59, 9.7], "O95": [8.94, 0.54, 5.42], "O96": [8.76, 8.59, 6.32], "O97": [2.52, 6.86, 10.29], "O98": [2.85, 9.69, 1.76], "O99": [2.57, 1.3, 7.43], "O100": [10.47, 8.35, 3.78], "O101": [6.9, 7.16, 8.23], "O102": [4.43, 3.36, 4.22], "O103": [6.62, 4.52, 2.99], "O104": [9.51, 8.24, 9.44], "O105": [2.5, 3.84, 6.05], "O106": [8.4, 7.4, 2.43], "O107": [5.84, 8.25, 6.37], "O108": [10.1, 0.73, 8.36], "O109": [1.08, 8.97, 11.05], "O110": [10.76, 3.94, 1.51], "O111": [9.09, 5.32, 3.73], "O112": [4.79, 8.92, 4.29], "O113": [7.8, 8.6, 4.41]}}, "gap_in_hse06_ev": 5.98, "gap_in_r2scan_ev": 4.72, "levels": [{"charges": "+1/0", "above_valence_edge_in_hse06_ev": 1.34, "below_conduction_edge_in_hse06_ev": 4.64, "above_valence_edge_in_r2scan_ev": 0.44}, {"charges": "0/−1", "above_valence_edge_in_hse06_ev": 2.59, "below_conduction_edge_in_hse06_ev": 3.39, "above_valence_edge_in_r2scan_ev": 1.5}, {"charges": "−1/−2", "above_valence_edge_in_hse06_ev": 1.57, "below_conduction_edge_in_hse06_ev": 4.41, "above_valence_edge_in_r2scan_ev": 0.85}, {"charges": "0/−2", "above_valence_edge_in_hse06_ev": 2.08, "below_conduction_edge_in_hse06_ev": 3.9, "above_valence_edge_in_r2scan_ev": 1.17}], "vertical_levels": [{"from_charge": "+1", "to_charge": "0", "above_valence_edge_in_hse06_ev": 3.22, "below_conduction_edge_in_hse06_ev": 2.76}, {"from_charge": "−1", "to_charge": "−2", "above_valence_edge_in_hse06_ev": 3.81, "below_conduction_edge_in_hse06_ev": 2.17}], "u_by_charge_in_hse06_ev": {"0": 1.24, "−1": -1.02}, "gained_by_the_glass_itself_in_r2scan_ev": 0.03, "states_in_hse06": [{"charge": "+1", "unpaired_electrons": 1, "carriers": "on or beside the defect", "lowest_of_the_charges_tried_at_fermi_levels": "below 1.34 eV", "formation_energy_in_hse06_ev": -0.79, "formation_energy_in_r2scan_ev": -0.02, "correction_included_in_hse06_ev": 0.12, "bonds_of_the_added_O": "O at 1.31, Al at 2.13, Hf at 2.21 Å", "O_atoms_that_moved_over_1.2_angstrom_and_may_have_moved_the_defect": 1, "new_bonds_between_anions": ["O96–O113 at 1.31 Å"], "atoms_with_most_spin": [{"atom": "O96", "spin": 0.48, "from_the_added_atom_angstrom": 1.3, "bonds": "O at 1.31, Hf at 2.17 Å"}, {"atom": "O113", "spin": 0.46}], "unpaired_electrons_tried_in_either_method": [1, 3], "starts": {"HSE06": 1, "r²SCAN": 29}, "largest_force_ev_per_angstrom": 0.042, "relaxed_positions_of_atoms_that_moved_over_0.15_angstrom": {"Al1": [8.03, 1.51, 4.06], "Al12": [7.86, 7.43, 9.85], "Al13": [8.95, 1.52, 7.1], "Al16": [3.49, 0.92, 9.2], "Al17": [7.05, 6.49, 6.98], "Al18": [1.83, 2.53, 7.1], "Al19": [4.41, 10.0, 5.91], "Al20": [3.7, 9.72, 3.42], "Al21": [8.38, 9.29, 2.2], "Al25": [7.36, 3.21, 2.23], "Al27": [9.99, 9.96, 4.64], "O44": [1.95, -0.02, 9.5], "O45": [5.96, 7.11, 2.97], "O46": [2.44, 8.44, 3.8], "O48": [8.89, 2.34, 2.65], "O54": [7.25, 1.45, 7.51], "O55": [7.32, 6.49, 5.05], "O57": [0.7, 1.39, 6.29], "O63": [5.49, 1.98, 0.56], "O65": [7.85, 3.03, 4.99], "O66": [6.68, 4.77, 6.73], "O72": [8.54, 10.28, 3.61], "O75": [4.15, 8.31, 9.05], "O76": [5.33, 9.99, 7.45], "O79": [5.11, 0.89, 5.47], "O81": [7.03, 6.72, 0.24], "O82": [4.46, 10.55, 10.94], "O87": [8.89, 6.3, 7.2], "O88": [5.25, 1.26, 9.09], "O89": [10.53, 4.67, 6.17], "O90": [0.09, 0.03, 3.53], "O91": [10.94, 1.42, 0.59], "O92": [6.53, 1.92, 3.13], "O95": [9.01, 0.86, 5.48], "O96": [8.5, 9.11, 7.07], "O99": [2.85, 1.12, 7.51], "O100": [10.65, 8.43, 3.8], "O101": [6.67, 6.88, 8.65], "O103": [6.59, 4.68, 2.91], "O106": [8.47, 7.56, 2.58], "O107": [5.78, 7.66, 6.58], "O112": [4.91, 8.98, 4.51], "O113": [8.93, 8.63, 5.93]}}, {"charge": "0", "unpaired_electrons": 0, "carriers": "on or beside the defect", "lowest_of_the_charges_tried_at_fermi_levels": "above 1.34 eV and below 2.08 eV", "formation_energy_in_hse06_ev": 0.56, "formation_energy_in_r2scan_ev": 0.42, "bonds_of_the_added_O": "O at 1.44, Al at 1.85, Hf at 2.12 Å", "O_atoms_that_moved_over_1.2_angstrom_and_may_have_moved_the_defect": 1, "new_bonds_between_anions": ["O96–O113 at 1.44 Å"], "unpaired_electrons_tried_in_either_method": [0, 2], "starts": {"HSE06": 2, "r²SCAN": 34}, "largest_force_ev_per_angstrom": 0.03, "relaxed_positions_of_atoms_that_moved_over_0.15_angstrom": {"Al1": [8.07, 1.47, 4.08], "Al4": [7.49, 6.25, 3.31], "Al8": [5.52, 1.11, 7.17], "Al11": [4.85, 4.84, 3.25], "Al12": [7.82, 7.44, 9.86], "Al13": [8.91, 1.52, 7.09], "Al16": [3.47, 0.93, 9.22], "Al17": [7.17, 6.65, 6.92], "Al18": [1.95, 2.55, 7.05], "Al19": [4.38, 10.03, 5.88], "Al20": [3.71, 9.66, 3.39], "Al23": [5.5, 7.29, 4.79], "Al25": [7.4, 3.23, 2.3], "Al27": [9.77, 9.72, 4.84], "Al28": [4.93, 1.7, 3.85], "Hf37": [2.17, 3.84, 2.43], "Hf38": [4.61, 4.74, 6.58], "Hf39": [2.75, 7.18, 8.14], "Hf40": [10.13, 7.92, 7.54], "O44": [1.89, 0.07, 9.5], "O45": [5.93, 7.11, 2.96], "O47": [3.7, 5.49, 8.08], "O48": [8.9, 2.33, 2.67], "O54": [7.21, 1.49, 7.47], "O57": [0.78, 1.39, 6.27], "O62": [5.18, 2.95, 7.15], "O63": [5.47, 1.97, 0.55], "O64": [3.07, 10.72, 4.77], "O65": [7.98, 3.01, 5.02], "O66": [6.76, 4.83, 6.81], "O67": [4.32, 0.48, 2.73], "O68": [4.57, 5.7, 4.77], "O72": [8.51, 10.23, 3.64], "O73": [2.94, 8.87, 6.63], "O75": [4.09, 8.41, 9.02], "O76": [5.49, 9.9, 7.26], "O79": [5.0, 0.99, 5.43], "O80": [3.63, 5.3, 2.11], "O81": [7.02, 6.72, 0.24], "O82": [4.43, 10.56, 10.91], "O87": [8.97, 6.16, 7.19], "O88": [5.23, 1.16, 9.02], "O89": [10.64, 4.64, 6.13], "O92": [6.54, 1.96, 3.2], "O93": [1.55, 6.62, 6.24], "O95": [8.97, 0.77, 5.52], "O96": [8.18, 8.53, 6.94], "O99": [2.93, 1.08, 7.48], "O100": [10.65, 8.44, 3.8], "O101": [6.71, 6.94, 8.6], "O102": [4.06, 3.23, 3.51], "O103": [6.58, 4.67, 2.96], "O105": [2.66, 3.87, 6.1], "O106": [8.48, 7.55, 2.58], "O107": [5.43, 7.28, 6.63], "O110": [10.89, 3.87, 1.43], "O112": [4.88, 8.92, 4.55], "O113": [9.02, 8.32, 5.78]}}, {"charge": "−1", "unpaired_electrons": 1, "carriers": "on or beside the defect", "formation_energy_in_hse06_ev": 3.15, "formation_energy_in_r2scan_ev": 1.92, "correction_included_in_hse06_ev": 0.1, "bonds_of_the_added_O": "Al at 1.74, Hf at 1.89 Å", "O_atoms_that_moved_over_1.2_angstrom_and_may_have_moved_the_defect": 2, "atoms_with_most_spin": [{"atom": "O96", "spin": 0.66, "from_the_added_atom_angstrom": 2.3, "bonds": "Al at 1.88, Al at 2.08, Hf at 2.16 Å"}, {"atom": "O101", "spin": 0.2, "from_the_added_atom_angstrom": 4.4, "bonds": "Al at 1.80, Al at 1.83, Al at 1.92 Å"}, {"atom": "O113", "spin": 0.16}], "other_minima": [{"uncorrected_energy_over_this_in_hse06_ev": 0.28, "unpaired_electrons": 1}], "unpaired_electrons_tried_in_either_method": [1], "starts": {"HSE06": 2, "r²SCAN": 35}, "largest_force_ev_per_angstrom": 0.031, "relaxed_positions_of_atoms_that_moved_over_0.15_angstrom": {"Al1": [8.07, 1.51, 4.08], "Al2": [1.84, 8.24, 5.26], "Al4": [7.48, 6.29, 3.33], "Al5": [3.95, 1.1, 1.15], "Al6": [1.06, 0.84, 4.64], "Al8": [5.49, 1.14, 7.17], "Al11": [4.82, 4.82, 3.24], "Al12": [7.73, 7.43, 9.97], "Al13": [8.9, 1.55, 7.08], "Al16": [3.47, 0.9, 9.19], "Al17": [7.07, 6.59, 7.01], "Al18": [1.98, 2.59, 7.06], "Al19": [4.37, 10.06, 5.88], "Al20": [3.75, 9.68, 3.37], "Al21": [8.39, 9.3, 2.23], "Al23": [5.48, 7.29, 4.82], "Al25": [7.42, 3.27, 2.34], "Al27": [9.89, 9.82, 4.81], "Al28": [4.94, 1.69, 3.84], "Hf37": [2.13, 3.76, 2.49], "Hf38": [4.56, 4.78, 6.59], "Hf39": [2.69, 7.23, 8.06], "Hf40": [9.8, 7.9, 7.74], "Hf42": [0.45, 6.84, 10.76], "O44": [1.9, 0.0, 9.43], "O45": [5.92, 7.15, 3.0], "O46": [2.52, 8.41, 3.69], "O47": [3.59, 5.5, 8.07], "O48": [8.91, 2.35, 2.67], "O51": [11.08, 6.43, 8.73], "O52": [6.7, 9.02, 9.73], "O54": [7.19, 1.5, 7.43], "O56": [9.98, 6.15, 0.85], "O57": [0.79, 1.51, 6.3], "O59": [0.94, 8.42, 8.2], "O61": [0.87, 9.69, 5.62], "O62": [5.13, 2.97, 7.18], "O63": [5.43, 1.93, 0.54], "O64": [3.14, 10.77, 4.71], "O65": [7.91, 3.08, 4.98], "O66": [6.71, 4.82, 6.8], "O67": [4.37, 0.46, 2.7], "O68": [4.57, 5.69, 4.75], "O72": [8.55, 10.26, 3.67], "O73": [2.98, 8.9, 6.63], "O75": [4.08, 8.4, 8.99], "O76": [5.46, 9.93, 7.29], "O78": [8.01, 0.85, 10.49], "O79": [5.04, 1.0, 5.43], "O80": [3.6, 5.23, 2.09], "O81": [6.99, 6.67, 0.35], "O82": [4.43, 10.53, 10.87], "O87": [8.87, 6.11, 7.23], "O88": [5.23, 1.19, 9.03], "O89": [10.63, 4.75, 6.15], "O92": [6.53, 1.97, 3.18], "O93": [1.73, 6.67, 6.11], "O94": [8.5, 5.55, 9.85], "O95": [9.03, 0.89, 5.48], "O96": [7.68, 8.29, 7.51], "O99": [2.95, 1.11, 7.46], "O100": [10.74, 8.47, 3.76], "O101": [6.56, 6.79, 8.75], "O102": [4.04, 3.21, 3.53], "O103": [6.56, 4.71, 2.96], "O104": [9.38, 8.23, 9.8], "O105": [2.65, 3.9, 6.08], "O106": [8.5, 7.58, 2.63], "O107": [5.34, 7.2, 6.67], "O108": [9.95, 0.69, 8.28], "O110": [10.9, 3.81, 1.42], "O112": [4.91, 8.93, 4.58], "O113": [9.48, 8.66, 6.04]}}, {"charge": "−2", "unpaired_electrons": 0, "lowest_of_the_charges_tried_at_fermi_levels": "above 2.08 eV", "formation_energy_in_hse06_ev": 4.72, "formation_energy_in_r2scan_ev": 2.76, "correction_included_in_hse06_ev": 0.36, "bonds_of_the_added_O": "Al at 1.72, Hf at 1.86 Å", "O_atoms_that_moved_over_1.2_angstrom_and_may_have_moved_the_defect": 2, "unpaired_electrons_tried_in_either_method": [0], "starts": {"HSE06": 2, "r²SCAN": 19}, "largest_force_ev_per_angstrom": 0.016, "relaxed_positions_of_atoms_that_moved_over_0.15_angstrom": {"Al1": [8.08, 1.55, 4.08], "Al2": [1.8, 8.23, 5.26], "Al4": [7.5, 6.28, 3.32], "Al5": [3.94, 1.04, 1.19], "Al6": [1.08, 0.84, 4.65], "Al8": [5.5, 1.11, 7.19], "Al12": [7.67, 7.51, 9.85], "Al13": [8.91, 1.57, 7.09], "Al15": [5.69, 8.41, 8.27], "Al16": [3.48, 0.9, 9.21], "Al17": [7.07, 6.5, 7.28], "Al18": [2.01, 2.58, 7.08], "Al19": [4.37, 10.03, 5.91], "Al20": [3.79, 9.65, 3.41], "Al21": [8.41, 9.31, 2.26], "Al22": [6.7, 5.2, 10.39], "Al23": [5.58, 7.27, 4.89], "Al25": [7.41, 3.28, 2.28], "Al27": [9.91, 9.84, 4.84], "Al28": [4.97, 1.69, 3.86], "Hf37": [2.14, 3.75, 2.49], "Hf38": [4.56, 4.76, 6.63], "Hf39": [2.57, 7.19, 8.09], "Hf40": [9.71, 7.93, 7.75], "Hf42": [0.4, 6.88, 10.78], "O44": [1.9, 0.03, 9.45], "O45": [5.95, 7.16, 3.0], "O46": [2.54, 8.39, 3.7], "O47": [3.54, 5.51, 8.06], "O48": [8.92, 2.37, 2.66], "O52": [6.49, 8.96, 9.84], "O54": [7.21, 1.48, 7.44], "O55": [7.28, 6.53, 5.1], "O56": [10.0, 6.13, 0.88], "O57": [0.82, 1.51, 6.31], "O59": [0.89, 8.47, 8.23], "O60": [2.59, 2.12, 1.29], "O61": [0.89, 9.72, 5.62], "O62": [5.13, 2.94, 7.19], "O63": [5.43, 1.9, 0.57], "O64": [3.16, 10.75, 4.73], "O65": [7.9, 3.09, 5.01], "O66": [6.71, 4.79, 6.84], "O67": [4.41, 0.44, 2.74], "O68": [4.62, 5.7, 4.81], "O72": [8.57, 10.29, 3.68], "O73": [2.96, 8.87, 6.64], "O75": [4.0, 8.37, 8.97], "O76": [5.48, 9.89, 7.3], "O77": [9.85, 9.65, 1.29], "O78": [8.0, 0.78, 10.47], "O79": [5.06, 0.97, 5.44], "O80": [3.6, 5.26, 2.15], "O81": [7.11, 6.72, 0.37], "O82": [4.41, 10.53, 10.89], "O87": [8.88, 6.09, 7.23], "O88": [5.24, 1.14, 9.04], "O89": [10.63, 4.74, 6.15], "O92": [6.55, 1.99, 3.17], "O93": [1.7, 6.66, 6.12], "O94": [8.62, 5.59, 9.78], "O95": [9.06, 0.93, 5.48], "O96": [7.68, 8.11, 7.94], "O99": [2.98, 1.1, 7.47], "O100": [10.79, 8.47, 3.8], "O101": [6.38, 6.44, 9.0], "O102": [4.07, 3.21, 3.55], "O103": [6.57, 4.71, 2.95], "O104": [9.42, 8.33, 9.88], "O105": [2.66, 3.89, 6.09], "O106": [8.54, 7.61, 2.69], "O107": [5.45, 7.2, 6.76], "O108": [9.96, 0.72, 8.29], "O110": [10.93, 3.79, 1.42], "O112": [4.93, 8.9, 4.63], "O113": [9.5, 8.69, 6.06]}}]}